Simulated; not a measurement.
{"formula": "Ba3Cu2Fe2O5Se2", "space_group": "I4/mmm", "property": "band gap", "method": {"name": "HSE06, without phonons or spin–orbit coupling", "program": "dft", "known_error": "In our tests on 44 magnetic insulators of 3d metals, HSE06 missed the measured gap, mostly an edge of absorption, by 0.7 eV on average, and was usually too wide."}, "notes": ["Whether the gap is direct is judged in the zone of the magnetic cell, which is twice as large as the crystal's primitive cell and folds its bands.", "HSE06 can hold up moments and open a false gap in a compound that is really a metal, as many with one d electron or a mixed valence are.", "The remaining notes are on the crystal's structure and ground state.", "r²SCAN can choose the wrong magnetic order, or give one to a crystal that really has none."], "structure": {"cell": {"a": 4.025, "c": 28.463}, "sites": [["Ba", "2a", 0, 0, 0], ["Ba", "4e", 0, 0, 0.1387], ["Cu", "4d", 0, 0.5, 0.25], ["Fe", "4e", 0, 0, 0.434], ["O", "2b", 0, 0, 0.5], ["O", "8g", 0, 0.5, 0.076], ["Se", "4e", 0, 0, 0.3017]], "relaxed_in": "r²SCAN", "starting_structure": "a calculated one from the Open Quantum Materials Database"}, "values": {"band_gap_eV": 1.49, "gap_type": "direct", "least_direct_gap_eV": 1.49}, "ground_state": {"method": "r²SCAN", "program": "dft", "energy_above_hull_meV_per_atom": 9, "band_gap_eV": 0.24, "magnetic_order": "antiferromagnetic"}, "run_times": {"this_property": ["HSE06 single point with band energies (28 atoms, 20 k-points, bands at 4 k-points, spin-polarised): 51 s on 32 vCPUs (AMD EPYC)."]}}